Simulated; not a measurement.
{"formula": "Ni3Zn2Al", "space_group": "P-3m1", "property": "plasma frequency and Fermi velocity", "method": {"name": "r²SCAN", "program": "The DFT code and BoltzTraP2 26.3.1", "known_error": "In our tests on 28 metals, its plasma frequencies missed the measured ones by 13% in the median and were mostly too high, most of all in the magnets Fe and FeSn, at 1.7 and 2.6 times the measured."}, "notes": ["BoltzTraP2 interpolated the bands from 884 irreducible k-points. The sums over the Fermi surface are at 300 K, without spin–orbit coupling. The plasma frequency is Drude's, unscreened. All electrons are taken to have one mean free path λ, which isn't calculated. Correlations that make electrons heavier are left out."], "caution": "The crystal's structure or ground state is in some doubt; see the notes after the results.", "structure": {"cell": {"a": 4.035, "c": 4.947}, "sites": [["Ni", "1a", 0, 0, 0], ["Ni", "2d", "1/3", "2/3", 0.3385], ["Zn", "2d", "1/3", "2/3", 0.8371], ["Al", "1b", 0, 0, 0.5]], "relaxed_in": "r²SCAN", "starting_structure": "a calculated one from the Alexandria database"}, "values": {"plasma_frequency_eV": 6.45, "rms_fermi_velocity_1e5_m_per_s": 5.86, "resistivity_times_mean_free_path_1e-16_ohm_m2": 7.29, "lowest_plasma_frequency_eV": 6.3, "highest_plasma_frequency_eV": 6.53, "resistivity_times_mean_free_path_along_best_axis_1e-16_ohm_m2": 7.1, "resistivity_times_mean_free_path_along_worst_axis_1e-16_ohm_m2": 7.69}, "ground_state": {"method": "r²SCAN", "program": "dft", "energy_above_hull_meV_per_atom": 11, "magnetic_order": "none"}, "notes_on_the_results": {"notes": ["The plasma frequency is 6.53 eV in the ab plane and 6.30 along c, with a root mean square of 6.45. On their own k-mesh, these sums have 0.54 states per eV and atom at the Fermi level.", "The resistivity times λ is 7.10 × 10⁻¹⁶ Ω m² in the ab plane and 7.69 along c, with a harmonic mean of 7.29.", "The remaining notes are on the crystal's structure and ground state.", "Another structure of this formula, one from Alexandria in space group P4/mmm, lies 8 meV per atom below the crystal."]}, "run_times": {"this_property": ["r²SCAN single point with band energies, 4 runs (6 atoms, 800 k-points): from 10 s (bands at 131 k-points) to 22 s (bands at 320 k-points) on 4 vCPUs (AMD EPYC), summing to 63 s.", "r²SCAN single point with band energies (6 atoms, 800 k-points, bands at 884 k-points): 10 s on 16 vCPUs (AMD EPYC).", "BoltzTraP2, band interpolation and Boltzmann transport, 3 runs (6 atoms, 4 bands): from 11 s (131 irreducible k-points) to 19 s (884 irreducible k-points) on 4 vCPUs (AMD EPYC), summing to 43 s.", "Together these used 9.7 vCPU-minutes."]}}